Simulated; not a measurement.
{"formula": "V12PtAl3", "space_group": "Pmmm", "property": "a calculation that gave no result", "of": {"calculation": "magnetocrystalline anisotropy", "settings": {"functional": "r2SCAN", "self-consistent": false}}, "method": {"name": "magnetocrystalline anisotropy, for the crystal as relaxed in r²SCAN", "program": "dft"}, "notes": ["The remaining notes are on the crystal's structure and ground state.", "r²SCAN can give a metal moments that are too large, or that the real one lacks, and can choose the wrong order."], "structure": {"cell": {"a": 4.787, "b": 4.764, "c": 9.615}, "sites": [["V", "2m", 0, 0.2493, 0], ["V", "2n", 0, 0.2471, 0.5], ["V", "2s", 0.5, 0, 0.1203], ["V", "2s", 0.5, 0, 0.3673], ["V", "4x", 0.2551, 0.5, 0.2499], ["Pt", "1f", 0.5, 0.5, 0], ["Al", "1h", 0.5, 0.5, 0.5], ["Al", "2q", 0, 0, 0.2506]], "relaxed_in": "r²SCAN", "starting_structure": "a calculated one from the Alexandria database"}, "ground_state": {"method": "r²SCAN", "program": "dft", "energy_above_hull_meV_per_atom": 65, "magnetic_order": "antiferromagnetic"}, "notes_on_the_results": {"notes": ["The anisotropy is not settled, since the spins' response to spin–orbit coupling comes out unstable. An unstable response may be the method's fault, or the calculated collinear order may be no minimum."]}, "run_times": {"this_calculation": ["r²SCAN single point with force-theorem magnetic anisotropy, stopped by an error, 3 runs (16 atoms, 160 k-points, spin-polarised): 89 s to 5.2 min each on 16 vCPUs, summing to 10 min."]}}